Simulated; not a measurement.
{"material": "Pm-3m Cu₃Au(100) on Im-3m Nb(100)", "family": "joints between two conductors", "design": {"substrate": "Nb", "film": "Cu3Au", "fit": 1}, "method": "One abrupt interface between two stoichiometric slabs in vacuum, at 0 K, with the film strained to the substrate. Indices are on the axes of each space group's standard setting. Each crystal was relaxed beforehand in r²SCAN+rVV10 in VASP. The learned potential PET-MAD ranked its faces and endings, and with D3 chose the arrangement, and but for magnetic metals and some other magnets set the film's thinning and inner displacements and each slab's far face, which DFT holds as they are. r²SCAN+rVV10 in our DFT code (PAW, 480 eV, dipole correction) relaxed up to 6 Å on each side of the interface, and the same atoms of each slab alone, for up to three pairs of endings. The values are those of the pair with the highest work of separation less the cost of its two cuts, which is the potential's less what the bare slabs gain in DFT.", "check_against_measurements": {"summary": "The works were compared with published values for 30 pairs. The 6 pairs of solid elements, whose values rest on estimated surface energies, were 0.27 J/m² off (root mean square), but the 24 of a metal on a carbide, nitride or boride, mostly measured as liquid drops and then raised by 28% (the median by which the solid metals' calculated surface energies exceed their liquids' measured surface tensions), were 1.3 J/m² too high on average, and their differences hardly beat predicting none (1.15 against 1.26 J/m²). The work functions of 41 faces, nearly all of elements, were 0.31 eV off, and 0.11 eV too low on average. Works between other compounds, and the distance, are unchecked. About a fifth of the library was added after this comparison: most of its magnets, ordered alloys and semimetals, every crystal of over 24 atoms, and those with Pr, Nd or a noble gas.", "properties": {"work of separation": {"bar": "missed, with an error in a change of 1.18 J/m², against a bar of 0.45 and 1.44 for predicting no change", "least_change_taken_as_resolved": "1.45 J/m²"}, "contact potential": {"bar": "missed, with an error in a change of 0.41 eV, against a bar of 0.30 and 0.82 for predicting no change", "least_change_taken_as_resolved": "0.45 eV"}}}, "warnings": ["Nothing tests how far the two crystals would react in time, or whether this interface could be grown. Other faces, endings or oxygen contents can give very different values."], "caution": "Some of these results are doubtful; see the notes after them.", "substrate": {"formula": "Nb", "space_group": "Im-3m", "lattice_lengths_A": [3.294, 3.294, 3.294], "face": "(100)", "cells_in_the_ending": 1, "outer_planes_before_relaxing": "Nb, Nb at 1.6 Å", "bare_work_function_eV": 3.65}, "film": {"formula": "Cu3Au", "space_group": "Pm-3m", "lattice_lengths_A": [3.726, 3.726, 3.726], "face": "(100)", "cells_in_the_ending": 1, "outer_planes_before_relaxing": "Cu₂, CuAu at 1.9 Å", "on_the_relaxed_bare_face": "each element's outermost atom lies at a depth of 0.0 Å for Cu and 1.8 Å for Au", "note": "The lattice lengths are the unstrained crystal's, and the bare levels the strained film's.", "bare_work_function_eV": 4.64}, "fit": "4 cells of Cu₃Au(100) on 5 of Nb(100), with [001] along [02-1], in 54.3 Å² and 99 atoms; the film is strained by −1.1% and −1.1% in the plane and +1.5% along its normal", "values": {"work_of_separation_J_per_m2": 3.61, "shortest_distance_across_A": 2.55, "contact_potential_eV": 0.99}, "standard_errors": {}, "definitions": {"work_of_separation_J_per_m2": "The energy to part the interface into two relaxed slabs, with the film still strained.", "shortest_distance_across_A": "The shortest distance between an atom of the substrate and one of the film.", "contact_potential_eV": "The film's work function less the substrate's, on the bare faces that join."}, "search": ["the learned potential PET-MAD, with D3's dispersion, relaxed 32 placings of 2 pairs of endings, and has a work of separation of 3.94 J/m² for this one", "Cu₃Au ends, before relaxing and in one cell of its face, in Cu₂, CuAu at 1.9 Å"], "other_endings": ["in the same DFT with Cu₃Au ending in CuAu, Cu₂ at 1.9 Å, which ranks 0.34 J/m² behind: contact potential +1.30 eV and work of separation 3.26 J/m², with a bare work function of 4.95 eV for Cu₃Au and Au–Nb nearest across (its joined cell's furthest atom, of Cu, moved 0.67 Å)"], "bonding": "shortest distance across 2.55 Å (Cu–Nb, the film's atom first); contacts within 1.17 times their covalent radii and 0.7 Å of both atoms' shortest: Cu–Nb 55.3 per nm² at 2.55–3.21 Å", "structure": {"cell_A": [[3.294, 6.588, 0.0], [-6.588, 3.294, 0.0], [0.0, 0.0, 38.4]], "symbols": "Nb Nb Nb Nb Nb Nb Nb Nb Nb Nb Nb Nb Nb Nb Nb Nb Nb Nb Nb Nb Nb Nb Nb Nb Nb Nb Nb Nb Nb Nb Nb Nb Nb Nb Nb Cu Au Cu Cu Cu Au Cu Cu Cu Au Cu Cu Cu Au Cu Cu Cu Au Cu Cu Cu Au Cu Cu Cu Au Cu Cu Cu Au Cu Cu Cu Au Cu Cu Cu Au Cu Cu Cu Au Cu Cu Cu Au Cu Cu Cu Au Cu Cu Cu Au Cu Cu Cu Au Cu Cu Cu Au Cu Cu", "substrate_atoms": 35, "positions_from_the_learned_potential_A": [[-0.0, 3.29, 6.77], [-1.65, 4.94, 8.24], [-3.29, 3.29, 9.9], [-1.65, 4.94, 11.56], [-3.29, 3.27, 13.22], [-1.68, 4.96, 14.89], [-3.3, 3.2, 16.55], [-0.0, 6.58, 6.77], [-1.65, 8.23, 8.24], [-3.29, 6.59, 9.9], [-1.65, 8.24, 11.56], [-3.29, 6.56, 13.21], [-1.63, 8.19, 14.88], [-3.35, 6.5, 16.46], [-3.3, 3.29, 6.77], [-4.94, 4.94, 8.24], [-6.59, 3.29, 9.9], [-4.94, 4.94, 11.56], [-6.58, 3.3, 13.21], [-4.91, 4.95, 14.84], [-6.52, 3.34, 16.34], [-3.3, 6.58, 6.77], [1.65, 4.94, 8.24], [0.0, 3.29, 9.9], [1.65, 4.94, 11.56], [-0.01, 3.33, 13.2], [1.67, 4.98, 14.83], [-0.0, 3.48, 16.35], [3.29, 6.58, 6.77], [-1.65, 1.64, 8.24], [0.0, 6.59, 9.9], [-1.65, 1.65, 11.56], [-0.0, 6.61, 13.22], [-1.65, 1.67, 14.88], [0.01, 6.6, 16.55], [-3.17, 5.37, 31.49], [-5.64, 4.54, 31.63], [-4.82, 6.19, 29.74], [-4.0, 3.72, 29.74], [-3.17, 5.37, 27.86], [-5.64, 4.54, 27.85], [-4.82, 6.19, 25.98], [-3.99, 3.72, 25.98], [-3.17, 5.37, 24.09], [-5.64, 4.54, 24.09], [-4.77, 6.21, 22.3], [-3.98, 3.7, 22.02], [-3.14, 5.43, 20.23], [-5.72, 4.96, 20.38], [-5.13, 5.15, 17.79], [-4.02, 3.5, 19.02], [-1.52, 8.66, 31.49], [-4.0, 7.84, 31.63], [-3.17, 9.48, 29.74], [-2.35, 7.01, 29.74], [-1.52, 8.66, 27.86], [-3.99, 7.84, 27.85], [-3.17, 9.49, 25.98], [-2.35, 7.02, 25.98], [-1.52, 8.66, 24.09], [-3.99, 7.84, 24.09], [-3.12, 9.46, 22.14], [-2.38, 6.94, 22.19], [-1.69, 8.37, 20.41], [-4.24, 7.74, 20.26], [-3.22, 9.71, 18.93], [-1.89, 8.09, 17.8], [0.12, 3.72, 31.49], [-2.35, 2.9, 31.63], [-1.52, 4.54, 29.74], [-0.7, 2.07, 29.74], [0.12, 3.72, 27.86], [-2.35, 2.9, 27.85], [-1.52, 4.54, 25.98], [-0.7, 2.07, 25.98], [0.12, 3.72, 24.09], [-2.35, 2.9, 24.09], [-1.55, 4.55, 22.27], [-0.72, 2.06, 22.32], [0.18, 3.71, 19.0], [-1.92, 3.03, 20.28], [-1.81, 4.91, 18.0], [-1.18, 1.79, 17.89], [1.77, 7.01, 31.49], [-0.7, 6.19, 31.63], [0.12, 7.84, 29.74], [0.95, 5.36, 29.74], [1.77, 7.01, 27.86], [-0.7, 6.19, 27.85], [0.12, 7.84, 25.98], [0.95, 5.37, 25.98], [1.77, 7.02, 24.09], [-0.7, 6.19, 24.09], [0.04, 7.86, 22.13], [0.94, 5.37, 22.25], [1.75, 7.03, 20.57], [-0.63, 5.85, 20.23], [0.14, 7.79, 18.92], [1.8, 5.0, 17.77]], "relaxed_positions_A": [[-0.0, 3.29, 6.77], [-1.65, 4.94, 8.24], [-3.29, 3.29, 9.9], [-1.65, 4.94, 11.56], [-3.29, 3.26, 13.22], [-1.68, 4.94, 14.84], [-3.28, 3.15, 16.54], [-0.0, 6.58, 6.77], [-1.65, 8.23, 8.24], [-3.29, 6.59, 9.9], [-1.65, 8.24, 11.56], [-3.3, 6.57, 13.24], [-1.61, 8.18, 14.87], [-3.34, 6.49, 16.37], [-3.3, 3.29, 6.77], [-4.94, 4.94, 8.24], [-6.59, 3.29, 9.9], [-4.94, 4.94, 11.56], [-6.58, 3.29, 13.23], [-4.92, 4.94, 14.81], [-6.45, 3.34, 16.35], [-3.3, 6.58, 6.77], [1.65, 4.94, 8.24], [0.0, 3.29, 9.9], [1.65, 4.94, 11.56], [-0.01, 3.3, 13.19], [1.67, 4.97, 14.81], [-0.02, 3.5, 16.29], [3.29, 6.58, 6.77], [-1.65, 1.64, 8.24], [0.0, 6.59, 9.9], [-1.65, 1.65, 11.56], [0.01, 6.59, 13.23], [-1.64, 1.63, 14.87], [0.01, 6.56, 16.56], [-3.18, 5.36, 31.54], [-5.65, 4.54, 31.68], [-4.83, 6.18, 29.79], [-4.01, 3.71, 29.79], [-3.18, 5.36, 27.92], [-5.65, 4.54, 27.91], [-4.83, 6.19, 26.04], [-4.01, 3.72, 26.04], [-3.18, 5.36, 24.15], [-5.65, 4.54, 24.15], [-4.77, 6.19, 22.34], [-4.02, 3.67, 22.06], [-3.16, 5.4, 20.33], [-5.74, 5.01, 20.37], [-5.12, 5.22, 17.8], [-4.02, 3.51, 18.99], [-1.53, 8.65, 31.54], [-4.01, 7.83, 31.68], [-3.18, 9.48, 29.79], [-2.36, 7.01, 29.79], [-1.53, 8.66, 27.92], [-4.01, 7.83, 27.91], [-3.18, 9.48, 26.04], [-2.36, 7.01, 26.04], [-1.53, 8.66, 24.15], [-4.01, 7.83, 24.15], [-3.12, 9.46, 22.18], [-2.37, 6.96, 22.23], [-1.68, 8.4, 20.42], [-4.26, 7.73, 20.28], [-3.23, 9.72, 18.94], [-1.93, 8.02, 17.85], [0.11, 3.71, 31.54], [-2.36, 2.89, 31.68], [-1.53, 4.54, 29.79], [-0.71, 2.06, 29.79], [0.11, 3.71, 27.92], [-2.36, 2.89, 27.91], [-1.53, 4.54, 26.04], [-0.71, 2.07, 26.04], [0.11, 3.72, 24.15], [-2.36, 2.89, 24.15], [-1.57, 4.55, 22.31], [-0.74, 2.05, 22.35], [0.16, 3.77, 18.93], [-1.91, 3.04, 20.29], [-1.89, 4.93, 18.04], [-1.14, 1.78, 17.9], [1.76, 7.01, 31.54], [-0.71, 6.19, 31.68], [0.11, 7.83, 29.79], [0.94, 5.36, 29.79], [1.76, 7.01, 27.92], [-0.71, 6.19, 27.91], [0.11, 7.83, 26.04], [0.94, 5.36, 26.04], [1.76, 7.01, 24.15], [-0.71, 6.19, 24.15], [0.03, 7.86, 22.17], [0.93, 5.37, 22.29], [1.74, 7.03, 20.6], [-0.65, 5.86, 20.26], [0.15, 7.79, 18.9], [1.87, 4.95, 17.74]], "largest_force_eV_per_A": 0.052}, "notes_on_the_results": {"warnings": ["The joined cell has rearranged, moving an atom of Cu in Cu₃Au by 1.4 Å, and another search could end elsewhere."]}, "run_times": ["structure search with the learned potential PET-MAD and D3 (99 atoms): 162 s on 16 vCPUs (Intel Xeon).", "r²SCAN+rVV10 relaxation of a slab in our DFT code, 5 runs (35 to 99 atoms): 26 to 425 s each on 16 vCPUs (AMD EPYC, Intel Xeon).", "r²SCAN+rVV10 single point of a slab in our DFT code, 5 runs (35 to 99 atoms): 12 to 473 s each on 16 vCPUs (AMD EPYC)."]}